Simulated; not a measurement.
{"material": "amorphous Al₅₄Zr₂₀Sr₁₆Y₁₀ oxynitride with 44% N", "family": "amorphous high-κ oxides", "design": {"base": "Al", "second": "Y", "second_percent": 10, "third": "Sr", "third_percent": 16, "fourth": "Zr", "fourth_percent": 20, "nitrogen": 44}, "nominal_atomic_percent": {"Al": 24.04, "N": 24.41, "O": 31.07, "Sr": 7.12, "Y": 4.45, "Zr": 8.91}, "method": "The learned potential PET-MAD-S 1.6 cooled 6 melts of about 100 atoms (starting temperature 3700 to 4300 K) at 82 to 95 K/ps, with its pressure corrected to DFT's, to 45% of their starting temperature, and then to 300 K in a few ps. r²SCAN+rVV10 then relaxed each glass's atoms and volume at 0 K. Springs kept the hot anions from pairing. So fast a quench leaves more disorder than a real glass has, and the composition may really crystallise or unmix. VASP then calculated the cells in r²SCAN+rVV10 at one k-point, without spin. A cell counts as relaxed if no force is over 0.15 eV/Å. A learned potential proposes how the ions follow a strain or a field, and directions in which it slides are pinned. That can leave one cell's modulus a fifth too high. The moduli are Voigt's averages, an upper bound. Neighbours are counted within 1.32 times the cation's usual distance to its three nearest anions, and their means are over the cations. The mean bond length averages each kind of bond's median. The formation energy is from the elements' crystals and molecules, whose runs had their own cutoff and k-meshes, with no correction. The electrons' responses are plain r²SCAN's. The spectrum is of independent electrons on a finer mesh, with the empty bands raised by HSE06's shift. Tauc's line is fitted where α is 30,000 to 200,000 per cm, and no gap is given where it ends well below the cells' lowest transitions. The index is at 633 nm, from ε∞ in a finite field, with that spectrum's dispersion.", "check_against_measurements": {"summary": "Against measurements on dense films and bulk glasses of oxides and oxynitrides, this method's mean error, and its root-mean-square error in a change, were: density 1% low and 5% (45 cases); Young's modulus 18% low and 21% (29 cases); index 1% high and 3% (34 cases); dielectric constant κ 3% low and 37% (76 cases); Tauc gap 13% low and 23% (31 cases, and 1 with no value). Over amorphous materials of all sorts, they were 1% high and 2% for 50 bond lengths, and 1% high and 13% for 53 coordination numbers. No formation energy or thermal conductivity was compared.", "properties": {"density": {"bar": "met", "least_change_taken_as_resolved": "12%"}, "Young's modulus": {"bar": "missed, with an error in a change of 21% (23% among films), against a bar of 11% and 64% for predicting no change", "least_change_taken_as_resolved": "26%"}, "refractive index": {"bar": "missed, with an error in a change of 4.1% among films, against a bar of 3.5% and 19% for predicting no change", "least_change_taken_as_resolved": "7%"}, "dielectric constant κ": {"bar": "missed, with an error in a change of 37% (45% among films), against a bar of 15% and 90% for predicting no change", "least_change_taken_as_resolved": "57%"}, "Tauc gap": {"bar": "missed, with an error in a change of 23%, against a bar of 9% and 39% for predicting no change", "least_change_taken_as_resolved": "26%"}, "mean bond length": {"bar": "missed, with an error in a change of 2.7% among films, against a bar of 2% and 22% for predicting no change", "least_change_taken_as_resolved": "4%"}, "mean coordination number": {"bar": "missed, with an error in a change of 13% (15% among films), against a bar of 10% and 69% for predicting no change", "least_change_taken_as_resolved": "17%"}}}, "density_g_per_cm3": {"mean": 4.08, "standard_error": 0.032, "cells": 6}, "youngs_modulus_gpa": {"mean": 126.676, "standard_error": 5.217, "cells": 6}, "refractive_index": {"mean": 2.073, "standard_error": 0.006, "cells": 4}, "static_dielectric_constant": {"mean": 14.321, "standard_error": 0.633, "cells": 4}, "tauc_gap_ev": {"mean": 3.614, "standard_error": 0.073, "cells": 4}, "mean_coordination": {"mean": 4.925, "standard_error": 0.038, "cells": 6}, "mean_bond_length_angstrom": {"mean": 2.137, "standard_error": 0.006, "cells": 6}, "formation_energy_ev_per_atom": {"mean": -2.478, "standard_error": 0.005, "cells": 6}, "reuss_lower_bound_on_youngs_modulus_gpa": 118.933, "neighbours": {"Al": {"N": {"number": 2.042, "median_distance_angstrom": 1.864}, "O": {"number": 1.993, "median_distance_angstrom": 1.789}}, "N": {"Al": {"number": 2.014, "median_distance_angstrom": 1.864}, "Sr": {"number": 0.61, "median_distance_angstrom": 2.756}, "Y": {"number": 0.473, "median_distance_angstrom": 2.423}, "Zr": {"number": 1.068, "median_distance_angstrom": 2.137}}, "O": {"Al": {"number": 1.543, "median_distance_angstrom": 1.789}, "Sr": {"number": 1.043, "median_distance_angstrom": 2.6}, "Y": {"number": 0.462, "median_distance_angstrom": 2.295}, "Zr": {"number": 0.726, "median_distance_angstrom": 2.148}}, "Sr": {"N": {"number": 2.119, "median_distance_angstrom": 2.756}, "O": {"number": 4.619, "median_distance_angstrom": 2.6}}, "Y": {"N": {"number": 2.654, "median_distance_angstrom": 2.423}, "O": {"number": 3.308, "median_distance_angstrom": 2.295}}, "Zr": {"N": {"number": 2.889, "median_distance_angstrom": 2.137}, "O": {"number": 2.5, "median_distance_angstrom": 2.148}}}, "spectrum": {"note": "Near and below the gap it includes the defect states that so fast a quench leaves.", "photon_energy_ev": [2.6, 3.1, 3.6, 4.1, 4.6, 5.1, 5.6, 6.1, 6.6], "epsilon_2": [0.0, 0.0, 0.024, 0.343, 0.931, 1.968, 2.777, 3.472, 3.754]}, "notes_on_the_results": {"remarks": ["HSE06's highest filled and lowest empty levels at Γ, which may be a defect's, lie 3.29, 3.64, 3.49, 3.42 eV apart in the cells. It puts the six levels on each side of the gap 0.86 eV further apart, on average, than r²SCAN does.", "Tauc's line is fitted to the cells' mean r²SCAN spectrum of independent electrons, raised by that much, where α is 30,000 to 200,000 cm⁻¹. α first reaches 10,000 cm⁻¹ at 3.85 eV and 100,000 cm⁻¹ at 4.70 eV.", "The cells' own indices are 2.059, 2.088, 2.075, 2.069, and those cells' mean density is 4.071 g/cm³."]}, "run_times": ["melt and quench on the learned potential PET-MAD-S 1.6 (with VASP's single points, to correct its pressure), 6 runs (99 to 101 atoms): 8,037 to 12,166 s each on 4 vCPUs (AMD EPYC).", "r²SCAN+rVV10 relaxation in VASP, 6 runs (99 to 101 atoms): 272 to 902 s each on 16 vCPUs (AMD EPYC).", "r²SCAN response to a field in VASP, 4 runs (99 to 101 atoms): 920 to 1,903 s each on 16 vCPUs (AMD EPYC, Intel Xeon).", "r²SCAN+rVV10 force constants in VASP, 4 runs (99 to 101 atoms): 512 to 1,070 s each on 16 vCPUs (AMD EPYC, Intel Xeon).", "r²SCAN+rVV10 elastic constants in VASP, 6 runs (99 to 101 atoms): 648 to 1,499 s each on 16 vCPUs (AMD EPYC, Intel Xeon).", "HSE06 levels in VASP, 4 runs (99 to 101 atoms): 155 to 515 s each on 16 vCPUs (AMD EPYC, Intel Xeon).", "r²SCAN optical spectrum in VASP, 4 runs (99 to 101 atoms): 448 to 780 s each on 16 vCPUs (AMD EPYC, Intel Xeon)."]}